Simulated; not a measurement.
{"formula": "NaGdW2O8", "space_group": "I-4", "property": "relaxed structure and formation energy", "method": {"name": "r²SCAN", "program": "dft", "known_error": "On oxides and halides in our tests, it missed measured formation enthalpies by 0.07 eV per atom and volumes by 1% on average. Its competing phases and elements may have used any of our builds. Put on one zero, their energies agreed within 0.13 meV per atom in nine of ten, but about one magnetic run in fifty ended in another state."}, "notes": ["A learned potential took the relaxation's first steps, and DFT finished it. No distortion of lower symmetry was looked for, except any that an order of spins or orbitals brings, so the crystal may be unstable against one.", "The values with spin–orbit coupling rest on a further run, with no atom moved and the spins started along c. All the others leave it out.", "The hull is built from a list of measured and predicted phases of these elements, in the same method. Most of those were relaxed by a learned potential and then loosely by DFT, which in a few left the potential's cell as it was.", "In our tests the cohesive energies of 22 transition metals missed by 0.4 eV per atom on average, and a compound carries its elements' errors in proportion.", "A label such as W1 counts that element's sites, in the structure's order.", "The formation energy is relative to bcc Na, ferromagnetic hcp Gd, bcc W and O₂ molecules.", "Our list of phases has no other structure of this formula, so none was compared.", "In a wide-gap oxide of Ti, V, Nb, Ta, Mo or W, the gap in r²SCAN is typically 0 to 15% below the measured edge of absorption, by our tests.", "r²SCAN can choose the wrong magnetic order, or give one to a crystal that really has none."], "caution": "Some of these results are doubtful; see the notes after them.", "structure": {"cell": {"a": 5.238, "c": 11.292}, "sites": [["Na", "2a", 0, 0, 0], ["Gd", "2c", 0, 0.5, 0.25], ["W", "2b", 0, 0, 0.5], ["W", "2d", 0, 0.5, 0.75], ["O", "8g", 0.1482, 0.2405, 0.4109], ["O", "8g", 0.1612, 0.7412, 0.8335]], "relaxed_in": "r²SCAN", "before_relaxation": {"source": "a calculated one, made by putting other elements into a structure from the Materials Project or the Crystallography Open Database and relaxing it with the learned potential PET-OMat", "space_group": "I-4", "cell": {"a": 5.318, "c": 11.441}, "sites": [["Na", "2a", 0, 0, 0], ["Gd", "2c", 0, 0.5, 0.25], ["W", "2b", 0, 0, 0.5], ["W", "2d", 0, 0.5, 0.75], ["O", "8g", 0.1498, 0.2419, 0.4099], ["O", "8g", 0.1666, 0.7413, 0.8335]]}}, "values": {"formation_energy_eV_per_atom": -2.726, "energy_above_hull_meV_per_atom": 0, "cohesive_energy_eV_per_atom": 6.37, "band_gap_eV": 4.34, "gap_is_direct": false, "least_direct_gap_eV": 4.4, "density_g_per_cm3": 7.25, "volume_Å3_per_atom": 12.91, "magnetic_order": "ferromagnetic", "kind_of_order_is_decided_in_this_method": false, "net_moment_μB_per_formula_unit": 7.0, "formation_energy_with_spin_orbit_eV_per_atom": -2.716, "band_gap_with_spin_orbit_eV": 4.28, "dimensions_of_bonding": 3, "is_polar": false, "nearest_neighbours_Å": {"W–O": 1.79, "Gd–O": 2.4, "Na–O": 2.47}, "neighbours": {"Na": "8 O (4 at 2.47 and 4 at 2.50 Å) [NaO₈ triangular dodecahedron]", "Gd": "8 O (4 at 2.40 and 4 at 2.42 Å) [GdO₈ triangular dodecahedron]", "W1": "4 O at 1.79 Å [WO₄ tetrahedron]", "W2": "4 O at 1.79 Å [WO₄ tetrahedron, angles 106 to 116°]", "O1": "1 W at 1.79 Å, 1 Gd at 2.40 Å and 1 Na at 2.50 Å", "O2": "1 W at 1.79 Å, 1 Gd at 2.42 Å and 1 Na at 2.47 Å"}, "shortest_distances_of_other_pairs_Å": {"Na–W": 3.7, "Gd–W": 3.7, "Na–Gd": 3.85, "W–W": 3.85}, "lowest_mixture_of_other_formulas": [{"formula": "Gd2W3O12", "space_group": "C2/c", "share_of_atoms": 0.708, "formation_energy_eV_per_atom": -2.836, "structure_is_from": "the Materials Project"}, {"formula": "Na2WO4", "space_group": "Fd-3m", "share_of_atoms": 0.292, "formation_energy_eV_per_atom": -2.339, "structure_is_from": "the Materials Project"}], "energy_above_that_mixture_meV_per_atom": -34}, "notes_on_the_results": {"notes": ["Another state ties with parallel spins, which are shown by convention.", "The lowest orders that were compared lie within 1 meV per magnetic atom of each other, so in this method the crystal would order only below about 10 K, if at all, unless other pairs of spins couple more strongly.", "Through its 8 O, Na shares edges with 4 Gd, and corners with 8 W. Through its 8 O, Gd shares edges with 4 Na, and corners with 8 W. Through its 4 O, each W shares corners with 4 Na and 4 Gd.", "The relaxed crystal is itself among the listed phases, one from our own calculations.", "The magnetic order is undecided, since the lowest states are too close to rank with confidence.", "The band gap is indirect, from Γ to the zone-boundary point k = (0, 0, 1). Both edges of the gap belong to the majority spin. The least direct gap within one spin lies at a point near k = (0, 0, 0.44). Here k is in the reciprocal axes of the conventional cell."]}, "run_times": {"relaxation_and_ground_state": ["r²SCAN single point, 7 runs (spin-polarised): from 8 s (12 atoms, 36 k-points, light settings) to 29 s (24 atoms, 32 k-points, light settings) on 4 vCPUs (Intel Xeon), summing to 2.2 min.", "r²SCAN single point, 2 runs (24 atoms, spin-polarised): 16 s (32 k-points, light settings) and 46 s (128 k-points) on 16 vCPUs (Intel Xeon).", "r²SCAN relaxation (12 atoms, 75 k-points, spin-polarised, 6 steps): 12 s on 16 vCPUs (Intel Xeon).", "r²SCAN single point with band energies, 2 runs (12 atoms, 256 k-points, spin-polarised): 19 s (bands at 12 k-points) and 22 s (bands at 80 k-points) on 16 vCPUs (Intel Xeon).", "r²SCAN single point with band energies (12 atoms, 36 k-points, bands at 9 k-points, spin-polarised): 13 s on 4 vCPUs (Intel Xeon).", "r²SCAN+SOC single point with band energies (12 atoms, 36 k-points, bands at 9 k-points): 24 s on 4 vCPUs (Intel Xeon).", "Together these used 42 vCPU-minutes."]}}